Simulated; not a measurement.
{"series": "CH3NHCH2CH2N(CH3)CH3* → CH3N(CH3)CH2CH2NCH3* + H*, on the clean faces of conductors", "what_changes": "the face", "about": "These values are gathered from the members' own records, and the series may have further members that aren't given here. A pair of members is compared in the methods that have both. The methods disagree on it if two put it in opposite orders, each by more than any stated margin, and it's otherwise too close to tell if one is within that margin. Signs are counted likewise. A percentage is null where the mean size is within the margin. Agreement between methods doesn't show that they're right.", "quantities": [{"quantity": "the reaction's energy, in eV", "methods_and_checks": ["Plane-wave PAW DFT. rev-vdW-DF2 made the structures and vibrations, from starts that learned potentials proposed, and r²SCAN+rVV10, optB88-vdW and RPBE are single points on those structures. optB88-vdW is close kin to rev-vdW-DF2, so their agreement shows little, and RPBE has no dispersion, so it binds large fragments too weakly. A star marks what is adsorbed. Each fragment is alone in its cell on a clean face, where a film that grows is crowded and rough. Energies are electronic, with no zero-point energy unless they say so. Against 9 binding energies of H, O and small molecules on Ru, Rh and Ir, derived from measurements, the mean absolute error was 0.33 eV (29% of the mean size) in rev-vdW-DF2, 0.49 (43%) in r²SCAN+rVV10, 0.33 (29%) in optB88-vdW and 0.29 (25%) in RPBE. In rev-vdW-DF2, all of them were too strong. RPBE's error is mostly that of NH₃ and two alkanes, which it binds too weakly or not at all. In rev-vdW-DF2, 7 differences between them of over 0.2 eV (0.61 on average) were 25% off, and 100% had the right sign. So rev-vdW-DF2 missed our pass mark (0.2 eV and 25%, with differences under 50% off and 85% right in sign). Trends between faces are barely tested. No measured case had a halogen, a precursor or a large ligand, or was on Mo or a compound."], "members": [{"member": "CoSi₂(111)", "rev-vdW-DF2": -0.19, "r²SCAN+rVV10": -0.33, "optB88-vdW": -0.15, "RPBE": -0.05}, {"member": "NiAl(100)", "rev-vdW-DF2": -0.73, "r²SCAN+rVV10": -0.79, "optB88-vdW": -0.81, "RPBE": -0.57}, {"member": "NiSi(111)", "rev-vdW-DF2": -0.67, "r²SCAN+rVV10": -0.72, "optB88-vdW": -0.77, "RPBE": -0.74}, {"member": "Ni₂Al₃(10-11)", "rev-vdW-DF2": -0.78, "r²SCAN+rVV10": -0.83, "optB88-vdW": -0.86, "RPBE": -0.7}], "agreement": {"margin": 0.05, "all methods but RPBE": {"on_each_member's_sign": {"agree": 4, "disagree": 0}, "on_each_pair's_order": {"agree": 4, "disagree": 0, "too_close_to_tell": 2}}, "all methods": {"on_each_member's_sign": {"agree": 3, "disagree": 0, "too_close_to_tell": 1}, "on_each_pair's_order": {"agree": 3, "disagree": 1, "too_close_to_tell": 2}}, "r²SCAN+rVV10 against rev-vdW-DF2": {"on_each_member's_sign": {"agree": 4, "disagree": 0}, "on_each_pair's_order": {"agree": 5, "disagree": 0, "too_close_to_tell": 1}, "mean_difference": -0.075, "mean_absolute_difference_as_percent_of_the_mean_size": 12.7, "mean_absolute_difference_in_changes_between_members_as_percent_of_their_mean_size": 15.3}, "optB88-vdW against rev-vdW-DF2": {"on_each_member's_sign": {"agree": 4, "disagree": 0}, "on_each_pair's_order": {"agree": 4, "disagree": 0, "too_close_to_tell": 2}, "mean_difference": -0.055, "mean_absolute_difference_as_percent_of_the_mean_size": 12.7, "mean_absolute_difference_in_changes_between_members_as_percent_of_their_mean_size": 23.0}, "RPBE against rev-vdW-DF2": {"on_each_member's_sign": {"agree": 3, "disagree": 0, "too_close_to_tell": 1}, "on_each_pair's_order": {"agree": 3, "disagree": 1, "too_close_to_tell": 2}, "mean_difference": 0.0775, "mean_absolute_difference_as_percent_of_the_mean_size": 19.0, "mean_absolute_difference_in_changes_between_members_as_percent_of_their_mean_size": 41.0}}}, {"quantity": "the barrier, as the rise from the reactants to the highest of them, the top and the products, in eV", "methods_and_checks": ["Plane-wave PAW DFT. rev-vdW-DF2 made the structures and vibrations, from starts that learned potentials proposed, and r²SCAN+rVV10, optB88-vdW and RPBE are single points on those structures. optB88-vdW is close kin to rev-vdW-DF2, so their agreement shows little, and RPBE has no dispersion, so it binds large fragments too weakly. A star marks what is adsorbed. Each fragment is alone in its cell on a clean face, where a film that grows is crowded and rough. Energies are electronic, with no zero-point energy unless they say so. Against 15 barriers of small molecules on Ru, Rh, Ir and NiAl, derived from measurements (three are those of functionals that match molecular beams, one of them RPBE), the mean absolute error was 0.41 eV (46% of the mean size) in rev-vdW-DF2, 0.50 (55%) in r²SCAN+rVV10, 0.35 (39%) in optB88-vdW and 0.16 (18%) in RPBE. On average rev-vdW-DF2 put the 7 from the gas 0.56 eV (77%) too low, the 5 splittings on the surface 0.29 eV (31%) too low and the 3 recombinations 0.28 eV (22%) too high. In rev-vdW-DF2, 29 differences between them of over 0.2 eV (0.87 on average) were 58% off, and 86% had the right sign. So rev-vdW-DF2 missed our pass mark (0.2 eV and 25%, with differences under 50% off and 85% right in sign). RPBE met it. Trends between faces are barely tested. No measured case had a halogen, a precursor or a large ligand, or was on Mo or a silicide."], "members": [{"member": "CoSi₂(111)", "rev-vdW-DF2": 0.76, "r²SCAN+rVV10": 0.82, "optB88-vdW": 0.8, "RPBE": 0.8}, {"member": "NiAl(100)", "rev-vdW-DF2": 0.71, "r²SCAN+rVV10": 0.8, "optB88-vdW": 0.7, "RPBE": 0.8}, {"member": "NiSi(111)", "rev-vdW-DF2": 0.68, "r²SCAN+rVV10": 0.78, "optB88-vdW": 0.66, "RPBE": 0.61}, {"member": "Ni₂Al₃(10-11)", "rev-vdW-DF2": 0.68, "r²SCAN+rVV10": 0.78, "optB88-vdW": 0.65, "RPBE": 0.76}], "agreement": {"margin": 0.05, "all methods but RPBE": {"on_each_member's_sign": {"agree": 4, "disagree": 0}, "on_each_pair's_order": {"agree": 0, "disagree": 0, "too_close_to_tell": 6}}, "all methods": {"on_each_member's_sign": {"agree": 4, "disagree": 0}, "on_each_pair's_order": {"agree": 0, "disagree": 0, "too_close_to_tell": 6}}, "r²SCAN+rVV10 against rev-vdW-DF2": {"on_each_member's_sign": {"agree": 4, "disagree": 0}, "on_each_pair's_order": {"agree": 0, "disagree": 0, "too_close_to_tell": 6}, "mean_difference": 0.0875, "mean_absolute_difference_as_percent_of_the_mean_size": 12.4, "mean_absolute_difference_in_changes_between_members_as_percent_of_their_mean_size": null}, "optB88-vdW against rev-vdW-DF2": {"on_each_member's_sign": {"agree": 4, "disagree": 0}, "on_each_pair's_order": {"agree": 2, "disagree": 0, "too_close_to_tell": 4}, "mean_difference": -0.005, "mean_absolute_difference_as_percent_of_the_mean_size": 3.5, "mean_absolute_difference_in_changes_between_members_as_percent_of_their_mean_size": null}, "RPBE against rev-vdW-DF2": {"on_each_member's_sign": {"agree": 4, "disagree": 0}, "on_each_pair's_order": {"agree": 1, "disagree": 0, "too_close_to_tell": 5}, "mean_difference": 0.035, "mean_absolute_difference_as_percent_of_the_mean_size": 9.9, "mean_absolute_difference_in_changes_between_members_as_percent_of_their_mean_size": null}}}]}